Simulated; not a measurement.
{"formula": "ScHfAu2Ga2", "space_group": "P-6m2", "property": "plasma frequency and Fermi velocity", "method": {"name": "r²SCAN", "program": "The DFT code and BoltzTraP2 26.3.1", "known_error": "In our tests on 28 metals, its plasma frequencies missed the measured ones by 13% in the median and were mostly too high, most of all in the magnets Fe and FeSn, at 1.7 and 2.6 times the measured."}, "notes": ["BoltzTraP2 interpolated the bands from 1001 irreducible k-points. The sums over the Fermi surface are at 300 K, without spin–orbit coupling. The plasma frequency is Drude's, unscreened. All electrons are taken to have one mean free path λ, which isn't calculated. Correlations that make electrons heavier are left out."], "structure": {"cell": {"a": 4.354, "c": 6.675}, "sites": [["Sc", "1a", 0, 0, 0], ["Hf", "1b", 0, 0, 0.5], ["Au", "2h", "1/3", "2/3", 0.2842], ["Ga", "2i", "2/3", "1/3", 0.2095]], "relaxed_in": "r²SCAN", "starting_structure": "a calculated one from the Open Quantum Materials Database"}, "values": {"plasma_frequency_eV": 3.24, "rms_fermi_velocity_1e5_m_per_s": 3.09, "resistivity_times_mean_free_path_1e-16_ohm_m2": 16.8, "lowest_plasma_frequency_eV": 2.9, "highest_plasma_frequency_eV": 3.83, "resistivity_times_mean_free_path_along_best_axis_1e-16_ohm_m2": 11.6, "resistivity_times_mean_free_path_along_worst_axis_1e-16_ohm_m2": 21.7}, "ground_state": {"method": "r²SCAN", "program": "dft", "energy_above_hull_meV_per_atom": 22, "magnetic_order": "none"}, "notes_on_the_results": {"notes": ["The plasma frequency is 2.90 eV in the ab plane and 3.83 along c, with a root mean square of 3.24. On their own k-mesh, these sums have 0.77 states per eV and atom at the Fermi level.", "The resistivity times λ is 21.7 × 10⁻¹⁶ Ω m² in the ab plane and 11.6 along c, with a harmonic mean of 16.8."]}, "run_times": {"this_property": ["r²SCAN single point with band energies, 5 runs (6 atoms, 486 k-points): from 29 s (bands at 64 k-points) to 76 s (bands at 320 k-points) on 4 vCPUs (Intel Xeon), summing to 4.8 min.", "r²SCAN single point with band energies, 2 runs (6 atoms, 486 k-points): 15 s (bands at 384 k-points) and 23 s (bands at 1,001 k-points) on 16 vCPUs (Intel Xeon).", "BoltzTraP2, band interpolation and Boltzmann transport, 4 runs (6 atoms): from 7 s (5 bands, 64 irreducible k-points) to 16 s (6 bands, 1,001 irreducible k-points) on 4 vCPUs (AMD EPYC), summing to 41 s.", "Together these used 32 vCPU-minutes."]}}